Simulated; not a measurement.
{"formula": "LiMn5Cl12", "space_group": "C2/m", "property": "refractive index and optical absorption", "method": {"name": "r²SCAN+U+rVV10 by independent particles, moved to HSE06's gap, without excitons, local fields, phonons or spin–orbit coupling", "program": "dft", "known_error": "Our tests don't cover a spectrum that fails its checks."}, "notes": ["HSE06 can hold up moments and open a false gap in a compound that is really a metal, as many with one d electron or a mixed valence are.", "Coordinates of k are in the reciprocal axes of the conventional cell.", "The remaining notes are on the crystal's structure and ground state.", "In our tests on five chlorides and bromides, the gap in r²SCAN with a U was up to 1.5 eV too narrow.", "r²SCAN+U+rVV10 can choose the wrong magnetic order, or give one to a crystal that really has none."], "caution": "Some of these results are doubtful; see the notes after them.", "structure": {"cell": {"a": 6.29, "b": 11.016, "c": 11.766, "beta": 80.36}, "sites": [["Li", "2a", 0, 0, 0], ["Mn", "2d", 0, 0.5, 0.5], ["Mn", "4g", 0, 0.3355, 0], ["Mn", "4h", 0, 0.1665, 0.5], ["Cl", "4i", 0.1279, 0, 0.6218], ["Cl", "4i", 0.3028, 0, 0.1188], ["Cl", "8j", 0.1281, 0.3333, 0.6212], ["Cl", "8j", 0.2162, 0.1716, 0.8838]], "relaxed_in": "r²SCAN+U+rVV10 (U = 1.7 eV on Mn)", "starting_structure": "a guess, made by putting other elements into another crystal's structure, and relaxing or resizing it with learned potentials"}, "values": {"refractive_index_at_589_nm": null, "onset_of_direct_absorption_at_1_per_μm_eV": null}, "ground_state": {"method": "r²SCAN+U+rVV10", "program": "dft", "energy_above_hull_meV_per_atom": 9, "magnetic_order": "ferromagnetic", "kind_of_order_is_decided_in_this_method": false}, "notes_on_the_results": {"notes": ["The unshifted direct gap is under 0.15 eV. The dipoles grow as one over that gap, and a shift doesn't shrink them, so the absorption near the edge can be far too high. So none of the figures in these notes is given as a value.", "Optical spectrum by independent particles, in the DFT code with r²SCAN+U+rVV10, without excitons, local fields, phonons or spin–orbit coupling. Every transition is moved up by 0.38 eV, which makes the least direct gap 0.46 eV, as in HSE06. That is also its band gap, to within 0.02 eV. The calculated cell is nearly 3 copies of a smaller one, whose bands it folds together, so the least direct gap here may be an indirect gap of that smaller cell.", "The transition across r²SCAN+U+rVV10's least direct gap, at a point near k = (0.21, 0.34, 0.34) in this cell's folded zone, is weak: its Kane energy 2|p|²/m is 0.04 eV, as a mean over polarisations. No transition at that point up to 3.0 eV higher has a mean Kane energy of 1 eV. But absorption is strong just above that gap, from transitions at other k-points, so this one doesn't describe the edge, which is given no Kane energy.", "Averaged over polarisations, absorption reaches 1 per μm (10⁴ cm⁻¹) at 0.46 eV, which is 0.01 eV above the band gap of 0.45 eV, and 10 per μm at 0.48 eV. At 589 nm (2.10 eV) it is 5.8 per μm.", "Some polarisation reaches 1 per μm at 0.46 eV, and at 0.72 eV all of them do, a spread of 0.26 eV. The first polarisation lies at 29° from a and the last at 41° from c, 73° apart.", "Up to 7 eV, the mean ε₂, smoothed by 0.1 eV, has peaks of 1.2 at 2.0 eV, 1.4 at 2.6 eV and 1.1 at 3.1 eV.", "With the ions held, the mean permittivity is 8.15 in the static limit, for a long-wave index of 2.86 and a birefringence of 2.023. At 589 nm the mean refractive index is 1.78 (1.82 at 29° from a, 1.74 at 21° from c and 1.84 at 37° from b), with a birefringence of 0.107. That photon's energy lies above the direct gap, so the index there is the real part of a complex one, and can change fast with the wavelength. The mean index doesn't rise from 656 nm to 486, where it is 2.13 and 1.90, so it has no Abbe number.", "Sunlight (AM1.5G) offers 66.8 mA/cm² above the band gap of 0.45 eV, of which a film 500 nm thick on a mirror, with no reflection at its front, absorbs 52.9. With only the radiative loss of a perfect absorber with that gap, the film's efficiency would be 9.4%.", "The shift exceeds the gap that it corrects, so the strength of the absorption near the edge is uncertain. In a magnet one shift for all transitions is crude, and those within an ion's own shell, which colour many such crystals, are missing. Its magnetic order, with its orbitals, has less symmetry than the given structure, and so adds to any difference between polarisations. Domains, or warmth, would average that part out. Local fields would lower the index and the absorption most for light polarised perpendicular to its layers.", "The remaining notes are on the crystal's structure and ground state.", "The magnetic order is undecided, since the lowest states are too close to rank with confidence.", "A distortion to a lower symmetry strains the crystal by up to 1.4% and shifts atoms by up to 0.06 Å, which is averaged out in the structure that is given."]}, "run_times": {"this_property": ["HSE06 single point with band energies, 3 runs (18 atoms, 24 k-points, spin-polarised): from 64 s (bands at 14 k-points) to 84 s (bands at 12 k-points) on 16 vCPUs (Intel Xeon), summing to 3.6 min.", "PBEsol+U single point, 2 runs (18 atoms, 12 k-points, spin-polarised): 12 s each on 4 vCPUs (Intel Xeon).", "PBEsol+U search for the lowest filling of the orbitals (18 atoms, 12 k-points, spin-polarised, light settings): 81 s on 4 vCPUs (Intel Xeon).", "r²SCAN+U+rVV10 single point with independent-particle optics (18 atoms, 252 k-points, 126-point k-mesh for the optics, 194 bands, k·p interpolation between the k-points, spin-polarised): 3.6 min on 16 vCPUs (Intel Xeon).", "r²SCAN+U+rVV10 single point with independent-particle optics (18 atoms, 252 k-points, 1 k-point for the optics, 48 empty bands, spin-polarised): 5.1 min on 16 vCPUs (Intel Xeon).", "Together these used 3.4 vCPU-hours."]}}